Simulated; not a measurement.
{"series": "desorption of a group V dimer, as the top layers change (reaction: 2 P (top layer) → P₂(g) + a dimer vacancy; crystal: Si; face: (001)-2×1; cover of the other sites: none; at the two atoms of one dimer (bare P and bare P))", "what_changes": "the top layers", "about": "These values are gathered from the members' own records, and the series may have further members that aren't given here. A pair of members is compared in the methods that have both. The methods disagree on it if two put it in opposite orders, each by more than any stated margin, and it's otherwise too close to tell if one is within that margin. Signs are counted likewise. A percentage is null where the mean size is within the margin. Agreement between methods doesn't show that they're right.", "quantities": [{"quantity": "the largest rise on the whole way from the reactants to the products, any desorption included, in eV", "methods_and_checks": ["Plane-wave PAW DFT on slabs in the DFT code, with no zero-point terms. A learned potential proposed the structures, r²SCAN+rVV10 converged them, and any other method is a single point on those. This sort of step hasn't been checked against measurements. Where 17 of our saddles' energies from the gas were set against experiments, mostly for small molecules on silicon and metals, r²SCAN+rVV10 was off by 0.38 eV on average (70% of their mean size), and too low in 16. On the same structures the error was 0.30 eV (55%) in rev-vdW-DF2, 0.28 eV (51%) in RPBE. RPBE has no dispersion term, so can put a state that dispersion binds, as it does a large adsorbed molecule, far too high. The methods' agreement is therefore also counted without it."], "members": [{"member": "one whole layer of the element that leaves", "note": "No saddle was found. Its own record lists a doubt.", "r²SCAN+rVV10": 5.81, "HSE06-D3(BJ)": 6.1, "rev-vdW-DF2": 5.73, "RPBE": 5.02}, {"member": "the crystal's own", "note": "Its own record lists a doubt.", "r²SCAN+rVV10": 5.05, "HSE06-D3(BJ)": 5.54, "rev-vdW-DF2": 4.63, "RPBE": 4.2}], "agreement": {"margin": 0.03, "all methods but RPBE": {"on_each_member's_sign": {"agree": 2, "disagree": 0}, "on_each_pair's_order": {"agree": 1, "disagree": 0}}, "all methods": {"on_each_member's_sign": {"agree": 2, "disagree": 0}, "on_each_pair's_order": {"agree": 1, "disagree": 0}}, "HSE06-D3(BJ) against r²SCAN+rVV10": {"on_each_member's_sign": {"agree": 2, "disagree": 0}, "on_each_pair's_order": {"agree": 1, "disagree": 0}, "mean_difference": 0.39, "mean_absolute_difference_as_percent_of_the_mean_size": 7.2, "mean_absolute_difference_in_changes_between_members_as_percent_of_their_mean_size": 26.3}, "rev-vdW-DF2 against r²SCAN+rVV10": {"on_each_member's_sign": {"agree": 2, "disagree": 0}, "on_each_pair's_order": {"agree": 1, "disagree": 0}, "mean_difference": -0.25, "mean_absolute_difference_as_percent_of_the_mean_size": 4.6, "mean_absolute_difference_in_changes_between_members_as_percent_of_their_mean_size": 44.7}, "RPBE against r²SCAN+rVV10": {"on_each_member's_sign": {"agree": 2, "disagree": 0}, "on_each_pair's_order": {"agree": 1, "disagree": 0}, "mean_difference": -0.82, "mean_absolute_difference_as_percent_of_the_mean_size": 15.1, "mean_absolute_difference_in_changes_between_members_as_percent_of_their_mean_size": 7.9}}}, {"quantity": "the reaction energy, in eV", "methods_and_checks": ["Plane-wave PAW DFT on slabs in the DFT code, with no zero-point terms. A learned potential proposed the structures, r²SCAN+rVV10 converged them, and any other method is a single point on those. This sort of step hasn't been checked against measurements. Where 17 of our saddles' energies from the gas were set against experiments, mostly for small molecules on silicon and metals, r²SCAN+rVV10 was off by 0.38 eV on average (70% of their mean size), and too low in 16. On the same structures the error was 0.30 eV (55%) in rev-vdW-DF2, 0.28 eV (51%) in RPBE. RPBE has no dispersion term, so can put a state that dispersion binds, as it does a large adsorbed molecule, far too high. The methods' agreement is therefore also counted without it."], "members": [{"member": "one whole layer of the element that leaves", "note": "Its own record lists a doubt.", "r²SCAN+rVV10": 5.81, "HSE06-D3(BJ)": 6.1, "rev-vdW-DF2": 5.73, "RPBE": 5.02}, {"member": "the crystal's own", "note": "Its own record lists a doubt.", "r²SCAN+rVV10": 5.05, "HSE06-D3(BJ)": 5.54, "rev-vdW-DF2": 4.63, "RPBE": 3.99}], "agreement": {"margin": 0.03, "all methods but RPBE": {"on_each_member's_sign": {"agree": 2, "disagree": 0}, "on_each_pair's_order": {"agree": 1, "disagree": 0}}, "all methods": {"on_each_member's_sign": {"agree": 2, "disagree": 0}, "on_each_pair's_order": {"agree": 1, "disagree": 0}}, "HSE06-D3(BJ) against r²SCAN+rVV10": {"on_each_member's_sign": {"agree": 2, "disagree": 0}, "on_each_pair's_order": {"agree": 1, "disagree": 0}, "mean_difference": 0.39, "mean_absolute_difference_as_percent_of_the_mean_size": 7.2, "mean_absolute_difference_in_changes_between_members_as_percent_of_their_mean_size": 26.3}, "rev-vdW-DF2 against r²SCAN+rVV10": {"on_each_member's_sign": {"agree": 2, "disagree": 0}, "on_each_pair's_order": {"agree": 1, "disagree": 0}, "mean_difference": -0.25, "mean_absolute_difference_as_percent_of_the_mean_size": 4.6, "mean_absolute_difference_in_changes_between_members_as_percent_of_their_mean_size": 44.7}, "RPBE against r²SCAN+rVV10": {"on_each_member's_sign": {"agree": 2, "disagree": 0}, "on_each_pair's_order": {"agree": 1, "disagree": 0}, "mean_difference": -0.925, "mean_absolute_difference_as_percent_of_the_mean_size": 17.0, "mean_absolute_difference_in_changes_between_members_as_percent_of_their_mean_size": 35.5}}}]}